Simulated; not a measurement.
{"film": "amorphous In–Ga–Zn oxide (In:Ga:Zn = 4:2:3)", "atoms_in_a_cell": {"In": 32, "Ga": 16, "Zn": 24, "O": 96}, "method": "Plane-wave PAW calculations in our DFT code, on periodic amorphous cells of about 72 metal atoms, which a learned potential quenched and r²SCAN relaxed. The other methods are single points there, and the nuclei are at rest. DD-PBE0 has 1/ε∞ of exact exchange, and HISS is a double range-separated hybrid. DD-RSH-CAM has Thomas and Fermi's range here, counting the d shells, which isn't fitted to ε(q) as the published method's is. In the gaps that share is 0.267 and that range 1.28 Å⁻¹, while for ε∞ DD-PBE0's share is 1.11 over r²SCAN's ε∞ of the cell. The structures are from the one k-point (¼, ¼, ¼), and the levels and masses from a 2×2×2 mesh that includes Γ. Permittivities are by perturbation theory, with the field on a shifted 2×2×2 mesh. The middle of the smooth cutoff is at 540 eV, or 510 in the hybrids and 570 in TASK, and the ageing's trials were at 330.", "film's_making": "The film is modelled by 6 cubic, periodic and stoichiometric cells of 168 atoms, with no surface and no hydrogen of their own. A learned potential cooled each from a melt, at 10 K/ps from 1,900 to 700 K, at no pressure. 2 more of this film's cells were dropped for beginning to crystallise. r²SCAN relaxed the cells to zero pressure, though a cube keeps a shear stress of about 1 GPa, and aged them: it put a vacancy (neutral, and +2) or a proton at each O, or a hydride beside each metal atom, relaxed, undid that and relaxed again, and kept any form that was over 0.04 eV lower with no O–O or metal–metal bond. A wider search can still find lower ones. A sputtered or ALD film isn't made so, and its structure may differ.", "definitions": "The gap is from the highest filled level to the lowest empty one. The former is a localised tail state, so it isn't a Tauc gap. An edge's zero is the electrostatic potential within 0.5 Å of the O nuclei, less the free atom's, as a mean. It depends on the PAW datasets, so only changes between films in one method mean anything. Those aren't band offsets, since the zero moves with O's neighbours, as a core level does. The mass is the mean of three at the conduction band's minimum, with no carriers. The ions' part is harmonic and at fixed strain, and one soft mode can raise it greatly, so a film's is its cells' median. A metal atom is bonded to each O within 2.65 Å for In, 2.4 for Ga and 2.5 for Zn. The number of atoms that a state is spread over is the inverse of the sum of their shares' squares. Bragg strength is the mean of the three largest |⟨exp(ik·r)⟩|², and crystal-like atoms are counted by Steinhardt's q₆, each for the more ordered of the cations and the anions. A cell that passed 0.35 or 25% was dropped.", "known_errors": "In one cell of InGaZnO₄, Γ alone gave gaps within 0.05 eV (1.1%) of this mesh's in r²SCAN, TASK, HSE06, PBE0, DD-RSH-CAM and G₀W₀, and finer meshes raised r²SCAN's ε∞ by 0.4%. G₀W₀'s gap there, at Γ, was 21% wider from HSE06 than from r²SCAN. Before any ageing, eight cells of InGaZnO₄ that were three times as large had mean gaps at Γ 11 ± 4% narrower in r²SCAN and 7 ± 2% in HSE06 than eight of this size (with standard errors). So the gap isn't converged in size, probably since a larger cell holds a deeper tail state. In r²SCAN those cells were 1.3 ± 0.8% denser, and their mean bonds 0.1 to 0.2% longer. For ten cells drawn at random across the films, r²SCAN in VASP (at 600 eV, with its own PAW datasets) gave gaps at Γ 1.2 to 2.7% narrower than our DFT code's, and pressures of 0.8 to 1.1 GPa, which our DFT code's stiffnesses turn into 0.8 to 1.2% more volume. With harder datasets, at 750 eV and Γ alone, one of them had −0.6 GPa.", "lab_check": "Against measured films, r²SCAN's densities of InGaZnO₄, In₂O₃ and Ga₂O₃ were 2.3% off and the peaks of six bond lengths 0.9% (root mean squares), within our bars of 5 and 2%. Ten measured gaps, of eight compositions from In:Ga:Zn 1:0:1 to Ga₂O₃, were compared with the nearest of ours. On average HSE06's were 21% too narrow, which misses our bar of 15%, r²SCAN's 56%, TASK's 25% and those of G₀W₀ on r²SCAN 6%, while HISS's were 8% too wide, DD-PBE0's 9% and DD-RSH-CAM's 34%. A measured gap is an extrapolated onset, which leaves out the tail states that set these. HSE06's changes with composition were off by 18% of the measured changes (0.14 eV), within our bar of 50%. With no bar set, for InGaZnO₄ and Ga₂O₃ the root of DD-PBE0's ε∞ was 3 to 5% under the refractive index at 620 to 980 nm, and that ε∞ with the ions' part was 1 and 10% over the static permittivity. The masses and edges weren't checked.", "cell": 5, "structure_in_r²SCAN": {"cube's_side_Å": 12.9054, "positions_Å": ["In 10.160 10.098 6.241", "In 6.303 6.992 2.486", "In 9.977 6.763 7.059", "In 1.736 5.580 12.123", "In 8.349 10.575 11.179", "In 11.932 3.634 3.823", "In 6.483 3.370 10.386", "In 10.232 0.212 4.008", "In 1.999 8.540 10.120", "In 12.258 9.299 8.490", "In 1.604 3.292 9.586", "In 6.395 10.445 0.750", "In 9.026 8.336 0.717", "In 6.671 5.683 7.941", "In 2.853 10.313 12.652", "In 7.234 7.112 5.246", "In 9.541 1.249 10.850", "In 11.910 3.844 7.572", "In 8.143 9.893 3.789", "In 9.242 5.055 9.971", "In 1.979 11.746 9.375", "In 10.146 6.275 3.213", "In 12.650 12.587 6.267", "In 11.305 0.968 0.865", "In 4.982 9.416 5.348", "In 3.584 2.759 12.166", "In 10.682 10.681 1.313", "In 0.589 0.957 3.397", "In 1.903 3.376 5.489", "In 0.292 8.719 0.781", "In 2.112 9.274 6.522", "In 7.286 9.407 7.662", "Ga 5.479 4.133 4.671", "Ga 12.879 10.437 3.921", "Ga 4.759 0.683 9.563", "Ga 12.300 5.982 9.772", "Ga 7.341 7.752 10.459", "Ga 0.833 0.603 12.148", "Ga 8.450 3.301 3.097", "Ga 11.806 3.310 11.402", "Ga 12.481 7.728 5.074", "Ga 5.406 12.014 3.099", "Ga 3.138 0.001 1.385", "Ga 2.888 12.023 4.764", "Ga 11.364 5.890 0.111", "Ga 9.768 1.443 7.207", "Ga 6.406 0.551 12.028", "Ga 1.682 6.287 7.458", "Zn 4.739 11.620 7.341", "Zn 1.621 2.876 1.505", "Zn 12.382 0.736 9.361", "Zn 6.239 2.938 1.137", "Zn 3.474 6.325 4.754", "Zn 3.897 5.012 1.894", "Zn 10.824 8.330 11.095", "Zn 12.311 10.902 11.485", "Zn 8.847 4.057 5.693", "Zn 5.227 10.582 10.484", "Zn 7.075 1.382 4.679", "Zn 7.850 12.075 6.464", "Zn 2.367 1.018 7.271", "Zn 8.350 0.552 1.507", "Zn 4.659 7.689 12.534", "Zn 10.249 11.594 8.953", "Zn 4.212 2.111 3.173", "Zn 0.835 6.082 2.591", "Zn 2.487 8.312 3.077", "Zn 6.359 5.455 12.445", "Zn 6.926 2.617 7.508", "Zn 3.906 6.082 9.974", "Zn 4.316 3.643 7.842", "Zn 9.174 3.637 12.889", "O 6.960 8.384 1.099", "O 8.155 6.745 9.129", "O 12.755 3.909 5.715", "O 11.833 9.473 5.095", "O 7.950 4.670 11.623", "O 6.883 9.466 9.781", "O 5.472 2.196 8.770", "O 1.179 1.172 5.463", "O 9.516 12.103 10.677", "O 2.188 12.288 12.870", "O 11.823 11.968 0.083", "O 6.234 7.655 7.041", "O 8.632 10.479 0.345", "O 0.653 7.718 6.647", "O 8.522 8.788 5.754", "O 2.336 8.960 1.321", "O 4.746 1.072 11.387", "O 10.861 5.508 8.545", "O 3.232 10.361 10.446", "O 9.961 12.500 2.041", "O 8.769 10.924 7.783", "O 5.229 3.764 2.618", "O 2.553 4.284 0.612", "O 2.526 2.987 7.639", "O 10.175 3.271 10.528", "O 11.963 1.506 11.677", "O 7.454 1.535 10.852", "O 5.801 4.109 6.616", "O 0.140 4.665 10.981", "O 6.344 8.640 3.968", "O 11.577 11.123 7.453", "O 10.549 8.543 7.687", "O 1.454 10.791 5.120", "O 2.983 7.163 11.497", "O 5.466 11.977 9.078", "O 10.388 0.777 8.802", "O 0.433 12.401 10.633", "O 3.534 12.708 6.314", "O 8.551 1.445 3.372", "O 12.613 10.199 2.168", "O 5.154 6.237 0.927", "O 0.753 0.013 7.995", "O 7.769 3.924 8.770", "O 1.763 2.073 11.436", "O 6.997 11.235 2.641", "O 8.771 8.421 11.431", "O 3.011 0.601 9.134", "O 5.498 0.766 3.848", "O 11.189 10.010 10.155", "O 9.674 9.155 2.622", "O 9.981 3.236 6.979", "O 9.944 6.496 1.118", "O 1.125 3.099 3.370", "O 8.092 6.475 3.446", "O 3.874 3.142 4.792", "O 7.262 3.406 4.587", "O 6.529 11.605 11.801", "O 11.176 8.907 0.071", "O 3.450 1.820 1.331", "O 5.895 6.907 11.161", "O 0.583 5.166 8.422", "O 10.833 0.727 5.935", "O 5.181 4.913 9.183", "O 1.341 9.897 8.467", "O 5.491 3.643 12.293", "O 0.562 7.843 3.542", "O 4.604 11.794 1.427", "O 4.830 9.588 12.470", "O 2.721 6.179 2.901", "O 0.545 1.286 1.098", "O 0.232 6.553 0.436", "O 7.951 3.858 1.483", "O 4.286 10.976 4.131", "O 9.839 4.176 3.955", "O 12.269 12.199 4.162", "O 0.976 9.582 11.830", "O 9.080 11.489 4.923", "O 0.010 7.700 9.806", "O 8.312 5.738 6.445", "O 3.962 9.836 7.117", "O 6.631 1.033 0.870", "O 11.498 1.733 3.014", "O 2.783 7.142 8.671", "O 12.617 2.632 9.094", "O 10.988 6.660 5.183", "O 2.950 4.419 10.714", "O 2.504 5.396 6.093", "O 3.234 8.286 4.867", "O 2.435 12.870 3.149", "O 6.360 10.830 6.350", "O 10.891 6.329 11.162", "O 11.153 4.058 0.108", "O 7.921 1.151 6.598", "O 5.434 6.006 4.370", "O 12.013 5.372 2.725", "O 9.460 1.630 0.108"], "greatest_shear_stress_from_being_held_cubic_GPa": 1.3}, "network_in_r²SCAN": {"percent_of_atoms_by_their_number_of_bonds": {"In": {"4": 3, "5": 47, "6": 50}, "Ga": {"4": 81, "5": 19}, "Zn": {"4": 79, "5": 21}, "O": {"3": 44, "4": 55, "5": 1}}, "bonds'_quartiles_Å": {"In–O": [2.11, 2.167, 2.216], "Ga–O": [1.838, 1.858, 1.914], "Zn–O": [1.955, 2.004, 2.04]}, "percent_of_linked_polyhedra_that_share": {"a corner": 79, "an edge": 20, "a face": 1}, "radius_of_a_cell's_widest_void_to_the_nuclei_Å": 2.5, "Bragg_strength": 0.25, "percent_of_crystal-like_atoms": 19, "mean_Bader_charges_e": {"In": 1.94, "Ga": 1.93, "Zn": 1.31, "O": -1.3}}, "edge_states_in_HSE06": {"highest_filled": {"atoms_that_it_is_spread_over": 3, "percent_on": {"In": 2, "Ga": 1, "Zn": 6, "O": 91}}, "lowest_empty": {"atoms_that_it_is_spread_over": 149, "percent_on": {"In": 27, "Ga": 8, "Zn": 15, "O": 50}}}, "warnings_on_these_values": ["permittivities: soft_polar_mode"], "values": {"gap, in eV": {"r²SCAN": 1.12, "TASK": 2.07, "HSE06": 2.2, "HISS": 3.15, "DD-PBE0": 3.06, "DD-RSH-CAM": 3.83, "G₀W₀ on r²SCAN": 2.51}, "valence edge against a reference at the O atoms, in eV": {"r²SCAN": -10.08, "TASK": -10.59, "HSE06": -10.89, "HISS": -11.94, "DD-PBE0": -11.43, "DD-RSH-CAM": -12.22}, "conduction edge against a reference at the O atoms, in eV": {"r²SCAN": -8.96, "TASK": -8.53, "HSE06": -8.68, "HISS": -8.79, "DD-PBE0": -8.36, "DD-RSH-CAM": -8.39}, "electron's effective mass, in m₀": {"r²SCAN": 0.221, "TASK": 0.276, "HSE06": 0.247}, "optical permittivity ε∞": {"r²SCAN": 4.19, "DD-PBE0": 3.77}, "ions' part of the static permittivity": {"r²SCAN": 8.8}, "density, in g/cm³": {"r²SCAN": 6.1}, "mean In–O bond, in Å": {"r²SCAN": 2.173}, "mean Ga–O bond, in Å": {"r²SCAN": 1.879}, "mean Zn–O bond, in Å": {"r²SCAN": 2.014}, "mean number of bonds of In": {"r²SCAN": 5.47}, "mean number of bonds of Ga": {"r²SCAN": 4.19}, "mean number of bonds of Zn": {"r²SCAN": 4.21}, "mean number of bonds of O": {"r²SCAN": 3.57}}, "ageing_in_r²SCAN": {"trials": 384, "of_which_lowered_the_cell": 1, "lower_forms_taken": 1, "each_cell's_fall_in_energy_eV": [0.08], "like_trials_afterwards_at_random_sites": 24, "falls_of_over_0.04_eV_in_those": []}, "note_on_the_runs": "A run of the ageing, or of its test, holds dozens to hundreds of relaxations, of which only the longest gives the steps and atoms below. A figure in a warning there is one run's.", "run_times": ["anneals by molecular dynamics, and relaxations with a learned potential, and not DFT, 7 runs (168 atoms): 143 to 1,125 s each on one shared H100.", "r²SCAN relaxation of the atoms and the volume, in our DFT code, 2 runs (168 atoms): 11 to 14 s each on one H200.", "r²SCAN relaxations that age the cell, in our DFT code, 2 runs (167 to 169 atoms): 304 to 1,216 s each on one H200.", "permittivities by perturbation theory, in r²SCAN and then DD-PBE0, in our DFT code (168 atoms): 175 s on one H200.", "single points in r²SCAN, TASK, HSE06, HISS, DD-PBE0, DD-RSH-CAM, with the search for lower states, in our DFT code (168 atoms): 193 s on one H200.", "G₀W₀ on r²SCAN, in our DFT code (168 atoms): 43 s on one H200.", "effective masses by perturbation theory, in r²SCAN, TASK and HSE06, in our DFT code (168 atoms): 25 s on one H200.", "r²SCAN relaxations that test the cell's ageing, in our DFT code (167 atoms): 78 s on one H200."]}